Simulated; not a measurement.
{"formula": "Eu5Cd2Sb5F", "space_group": "Cmcm", "property": "optical response and colour of a metal", "method": {"name": "r²SCAN+rVV10", "program": "dft", "known_error": "In our tests on 21 metals, its reflectance near 633 nm missed the measured one by 4 percentage points in the median, but by 19 to 28 in copper, TiN and AuAl₂, and in an earlier test by 38 in VN."}, "notes": ["The spectrum is that of independent particles, without local fields or spin–orbit coupling. The free electrons' damping isn't calculated, but taken as 0.1 eV. The transitions between bands are smeared by 0.1 eV, and their lifetimes, which would smooth peaks and dips, are left out.", "A reflectance is a flat surface's at normal incidence, and the colour is that of its mirror reflection in daylight. They and ε are means over polarisations. The film is free-standing and has that mean ε, and the sunlight is AM1.5G. The sphere is far smaller than the wavelength, and a value for a range is a mean over photon energy.", "These are the figures of the magnetic order that is given, and can change much with that order. The plasma energy and colour can be far off if the moments are false. r²SCAN+rVV10 misplaces the f levels of Eu, so the transitions from or to them are unreliable.", "The lowest plasmon is taken as the first energy at which ε₁ rises through zero with an ε₂ under 2, or under 5 if that zero is sharp. The strongest peak of energy loss can lie far higher. Over 8 eV ε₁ often grazes zero, so the plasmon can be many eV wide, and another zero could have counted. Its energy hasn't been tested against measurement.", "The remaining notes are on the crystal's structure and ground state.", "r²SCAN puts Eu's filled 4f levels too high, which narrows the gap of a compound of divalent Eu or closes it, and its volume can be 5% too small."], "caution": "The crystal's structure or ground state is in some doubt; see the notes after the results.", "values": {"unscreened_plasma_energy_of_free_electrons_eV": 1.47, "least_unscreened_plasma_energy_over_polarisations_eV": 0.6, "polarisation_of_plasmon_and_onset": "along c", "lowest_plasmon_eV": 12.17, "interband_onset_eV": null, "reflectance_percent": {"450 nm": 41, "550 nm": 36, "633 nm": 33, "650 nm": 32}, "permittivity_at_633_nm": {"ε1": 12, "ε2": 5.3}, "interband_ε2": {"0.5 eV": 8.6, "0.75 eV": 6.9, "1 eV": 7.8, "1.25 eV": 7.6, "1.5 eV": 4.9, "2 eV": 5.6, "3 eV": 15, "5 eV": 7.1}, "colour_CIELAB": {"L*": 66, "a*": 0, "b*": -7, "C*": 7}, "sunlight_absorbed_by_an_opaque_piece_percent": 65, "daylight_through_a_10_nm_film_percent": 43, "width_of_hyperbolic_range_eV": 0.0, "absorption_of_a_small_sphere_in_water_um2_per_um3": {"400 to 700 nm": 7.2, "700 to 1350 nm": 4.5}, "mean_interband_ε2_from_800_to_2500_nm": 7.0}, "structure": {"cell": {"a": 4.655, "b": 21.529, "c": 14.592}, "sites": [["Eu", "4a", 0, 0, 0], ["Eu", "4c", 0, 0.0937, 0.25], ["Eu", "4c", 0, 0.9004, 0.25], ["Eu", "8f", 0, 0.2697, 0.1206], ["Cd", "8f", 0, 0.3696, 0.5836], ["Sb", "4c", 0, 0.7064, 0.25], ["Sb", "8f", 0, 0.1509, 0.5237], ["Sb", "8f", 0, 0.4978, 0.6499], ["F", "4c", 0, 0.3447, 0.25]], "relaxed_in": "r²SCAN+rVV10", "starting_structure": "a measured one from the Crystallography Open Database"}, "ground_state": {"method": "r²SCAN+rVV10", "program": "dft", "energy_above_hull_meV_per_atom": 0, "magnetic_order": "ferromagnetic", "kind_of_order_is_decided_in_this_method": false}, "notes_on_the_results": {"notes": ["The free electrons' plasma energy is 1.47 eV (1.3 along a, 0.6 along b and 2.1 along c). The plasmon is given for light polarised along c, where the crystal conducts best. That polarisation's ε₁ first rises through zero at 0.59 eV, but with an ε₂ of 11 that is too damped to count as a plasmon. The lowest zero that is sharp, or has little loss, is the plasmon at 12.17 eV.", "Up to 8 eV, the mean ε₂ of the transitions between bands has a local peak of 16 at 3.3 eV. For light polarised along c, the ε₂ of the transitions between bands is already over 1 at 0.3 eV, the lowest energy that is looked at, so no onset is given. A clear window, in which it stays under 1 just above the plasmon, is looked for only where the plasmon lies under 5 eV.", "At 633 nm, depending on the polarisation, it reflects 32% along a, 33% along b and 35% along c, a contrast of 2 points by the unrounded values.", "Between 0.5 and 5 eV, a small sphere of it in water absorbs with its most prominent peak at 1.28 eV, where its cross-section for each volume is 5.9 μm² per μm³ and ε is 4.7 + 8.4i for the polarisation that absorbs most. By 5 eV that cross-section has risen further, to 75. The sphere's plasmon needs ε₁ near −3.5 and a small ε₂.", "From 3.78 eV to 4.28 eV, ε₁ is negative for one polarisation and positive for another, and that is the widest of several such stretches. But to count as hyperbolic it has to be larger in size than ε₂ in both, and no such range is 0.05 eV wide. Within that stretch it comes nearest at 3.95 eV, where ε is 0.29 + 13i along a, 1.6 + 12i along b and −1.8 + 15i along c.", "The remaining notes are on the crystal's structure and ground state.", "The magnetic order is undecided, since the lowest states are too close to rank with confidence.", "Spin–orbit coupling takes the ground state's density of states at the Fermi level from 0.33 to 0.81 per eV per atom. So large a change may come from a sharp peak, and is then unreliable.", "r²SCAN+rVV10 can choose the wrong magnetic order in a metal."]}, "run_times": {"this_property": ["r²SCAN+rVV10 single point with independent-particle optics (26 atoms, 144 k-points, 561 bands, k·p interpolation between the k-points, spin-polarised): 9.7 min on 16 vCPUs (AMD EPYC)."]}}